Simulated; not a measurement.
{"formula": "SrZn2GaSi", "space_group": "Imm2", "property": "optical response and colour of a metal", "method": {"name": "r²SCAN", "program": "dft", "known_error": "In our tests on 21 metals, its reflectance near 633 nm missed the measured one by 4 percentage points in the median, but by 19 to 28 in copper, TiN and AuAl₂, and in an earlier test by 38 in VN."}, "notes": ["The spectrum is that of independent particles, without local fields or spin–orbit coupling. The free electrons' damping isn't calculated, but taken as 0.1 eV. The transitions between bands are smeared by 0.1 eV, and their lifetimes, which would smooth peaks and dips, are left out.", "A reflectance is a flat surface's at normal incidence, and the colour is that of its mirror reflection in daylight. They and ε are means over polarisations. The film is free-standing and has that mean ε, and the sunlight is AM1.5G. The sphere is far smaller than the wavelength, and a value for a range is a mean over photon energy.", "The lowest plasmon is taken as the first energy at which ε₁ rises through zero with an ε₂ under 2, or under 5 if that zero is sharp. The strongest peak of energy loss can lie far higher. Over 8 eV ε₁ often grazes zero, so the plasmon can be many eV wide, and another zero could have counted. Its energy hasn't been tested against measurement."], "structure": {"cell": {"a": 4.194, "b": 4.286, "c": 10.843}, "sites": [["Sr", "2a", 0, 0, 0], ["Zn", "2a", 0, 0, 0.3852], ["Zn", "2b", 0, 0.5, 0.7484], ["Ga", "2b", 0, 0.5, 0.2531], ["Si", "2a", 0, 0, 0.6139]], "relaxed_in": "r²SCAN", "starting_structure": "a calculated one from the Alexandria database"}, "values": {"unscreened_plasma_energy_of_free_electrons_eV": 4.62, "least_unscreened_plasma_energy_over_polarisations_eV": 2.65, "polarisation_of_plasmon_and_onset": "along a", "lowest_plasmon_eV": 13.11, "interband_onset_eV": null, "reflectance_percent": {"450 nm": 57, "550 nm": 55, "633 nm": 46, "650 nm": 45}, "permittivity_at_633_nm": {"ε1": 13, "ε2": 18}, "interband_ε2": {"0.5 eV": 40, "0.75 eV": 19, "1 eV": 12, "1.25 eV": 13, "1.5 eV": 13, "2 eV": 19, "3 eV": 20, "5 eV": 6.2}, "colour_CIELAB": {"L*": 78, "a*": -5, "b*": -4, "C*": 7}, "sunlight_absorbed_by_an_opaque_piece_percent": 44, "daylight_through_a_10_nm_film_percent": 17, "width_of_hyperbolic_range_eV": 0.48, "absorption_of_a_small_sphere_in_water_um2_per_um3": {"400 to 700 nm": 9.7, "700 to 1350 nm": 7.2}, "mean_interband_ε2_from_800_to_2500_nm": 17}, "ground_state": {"method": "r²SCAN", "program": "dft", "energy_above_hull_meV_per_atom": 31, "magnetic_order": "none"}, "notes_on_the_results": {"notes": ["The free electrons' plasma energy is 4.62 eV (5.5 along a, 5.2 along b and 2.7 along c). The plasmon is given for light polarised along a, where the crystal conducts best. That polarisation's ε₁ first rises through zero at 1.42 eV, but with an ε₂ of 11 that is too damped to count as a plasmon. The lowest zero that is sharp, or has little loss, is the plasmon at 13.11 eV.", "Up to 8 eV, the mean ε₂ of the transitions between bands has a local peak of 31 at 2.4 eV. For light polarised along a, the ε₂ of the transitions between bands is already over 1 at 0.3 eV, the lowest energy that is looked at, so no onset is given. A clear window, in which it stays under 1 just above the plasmon, is looked for only where the plasmon lies under 5 eV.", "At 633 nm, by axis, ε is 12 + 13i along a, 14 + 11i along b and 12 + 30i along c. Depending on the polarisation, it reflects 42% along a, 41% along b and 56% along c, a contrast of 15 points.", "Between 0.5 and 5 eV, a small sphere of it in water absorbs with its most prominent peak at 1.44 eV, where its cross-section for each volume is 12 μm² per μm³ and ε is −2.9 + 7.7i for the polarisation that absorbs most. By 5 eV that cross-section has risen further, to 78. The sphere's plasmon needs ε₁ near −3.5 and a small ε₂.", "From 0.73 eV to 1.21 eV the crystal is hyperbolic: ε₁ is negative for one polarisation and positive for another, and in both larger in size than ε₂. The loss matters least at 1.00 eV, where ε is −21 + 13i along a, −27 + 16i along b and 21 + 12i along c. Its lower end is set by the positive ε₁, and just beyond it ε is 12 + 12i along c. Its upper end is set by the negative ε₁, and just beyond it ε is −11 + 11i along b.", "The remaining notes are on the crystal's structure and ground state.", "The crystal lies 31 meV per atom above another structure of this formula, one from OQMD in space group I4mm."]}, "run_times": {"this_property": ["r²SCAN single point with independent-particle optics (5 atoms, 576 k-points, 60 bands, k·p interpolation between the k-points): 45 s on 4 vCPUs (AMD EPYC)."]}}